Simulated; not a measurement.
{"formula": "LiBaSb", "space_group": "P6_3/mmc", "property": "infrared spectrum", "method": {"name": "r²SCAN+rVV10, from the harmonic vibrations at Γ and the Born charges, with the response to a field in r²SCAN", "program": "dft", "known_error": "In our tests of r²SCAN on 200 measured infrared and Raman lines of 41 crystals, half of the frequencies were within 1.6% and nine in ten within 7%, soft ones worst, but no intensity was compared with a measurement."}, "notes": ["By symmetry, the optical modes are 2E2g, seen in Raman spectra alone; 2A2u + 2E1u, seen in infrared spectra alone; and 2B1g + B2u + E2u, seen in neither.", "Only a few kinds of bond are examined in naming a mode's motion, so it may also stretch others.", "The lines are at their harmonic, transverse frequencies. Stability away from Γ wasn't calculated. Intensities are areas, averaged over directions and for a mole of the formula as it's written. A relative one has the largest as 100, and is null where symmetry forbids the line. Brackets give the direction of the field that is absorbed. Only the main shares of the kinetic energy are given.", "The values leave out spin–orbit coupling.", "The remaining notes are on the crystal's structure and ground state.", "Without spin–orbit coupling, a narrow gap in r²SCAN+rVV10 of a compound of Sb, Te, Hg or Tl can be too wide as well as too narrow.", "With spin–orbit coupling a gap in r²SCAN+rVV10 is usually too narrow, so it needn't be nearer the real one than the gap without."], "structure": {"cell": {"a": 4.905, "c": 9.107}, "sites": [["Li", "2c", "1/3", "2/3", 0.25], ["Ba", "2a", 0, 0, 0], ["Sb", "2d", "1/3", "2/3", 0.75]], "relaxed_in": "r²SCAN+rVV10", "starting_structure": "a measured one from the Crystallography Open Database"}, "values": {"infrared_active_lines": 4, "strongest_line_cm-1": 332, "its_intensity_km_per_mol": 310, "total_intensity_km_per_mol": 756, "highest_polar_longitudinal_frequency_cm-1": 348, "lines": [{"frequency_cm-1": 66, "symmetry": "E2u", "relative_intensity": null, "raman_active": false, "kinetic_energy": "Ba 100%"}, {"frequency_cm-1": 77, "symmetry": "E2g", "relative_intensity": null, "raman_active": true, "kinetic_energy": "Sb 97%"}, {"frequency_cm-1": 77, "symmetry": "A2u (∥ c)", "relative_intensity": 62, "raman_active": false, "kinetic_energy": "Sb 54%, Ba 43%"}, {"frequency_cm-1": 88, "symmetry": "B1g", "relative_intensity": null, "raman_active": false, "kinetic_energy": "Sb 96%"}, {"frequency_cm-1": 93, "symmetry": "E1u (⊥ c)", "relative_intensity": 69, "raman_active": false, "kinetic_energy": "Sb 51%, Ba 48%"}, {"frequency_cm-1": 114, "symmetry": "B2u", "relative_intensity": null, "raman_active": false, "kinetic_energy": "Ba 100%"}, {"frequency_cm-1": 217, "symmetry": "B1g", "relative_intensity": null, "raman_active": false, "kinetic_energy": "Li 96%"}, {"frequency_cm-1": 221, "symmetry": "A2u (∥ c)", "relative_intensity": 13, "raman_active": false, "kinetic_energy": "Li 95%"}, {"frequency_cm-1": 331, "symmetry": "E2g", "relative_intensity": null, "raman_active": true, "kinetic_energy": "Li 97%", "motion": "stretches Li–Sb"}, {"frequency_cm-1": 332, "symmetry": "E1u (⊥ c)", "relative_intensity": 100, "raman_active": false, "kinetic_energy": "Li 97%", "motion": "stretches Li–Sb"}]}, "ground_state": {"method": "r²SCAN+rVV10", "program": "dft", "energy_above_hull_meV_per_atom": 0, "magnetic_order": "none"}, "notes_on_the_results": {"notes": ["The Born charges, as means over directions and each element's atoms, are 0.88 for Li, 2.56 for Ba and −3.44 for Sb."]}, "run_times": {"this_property": ["r²SCAN+rVV10 finite-difference Γ-point phonons with their ground state (6 atoms, 196 k-points): 23 s on 16 vCPUs (AMD EPYC).", "r²SCAN DFPT permittivity and Born charges with their ground state (6 atoms, 196 k-points, further k-points of its own for the field's response): 65 s on 4 vCPUs (Intel Xeon Platinum 8259CL).", "Together these used 10 vCPU-minutes."]}}